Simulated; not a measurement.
{"subject": "CdTe with Sb on 6.25% of the Te sites (9.0×10²⁰ cm⁻³)", "series": ["Dopants on 6.25% of the Te sites of CdTe (9.0×10²⁰ cm⁻³)", "Sb on Te in CdTe"], "host": {"name": "CdTe", "space_group": "F-43m", "conventional_vectors_ang": {"a": [6.517, 0.0, 0.0], "b": [0.0, 6.517, 0.0], "c": [0.0, 0.0, 6.517]}, "about": "Its lattice was relaxed beforehand in our DFT code, with r²SCAN+rVV10.", "conduction_edge_at": "Γ", "valence_edge_at": "Γ"}, "cell": {"about": "One neutral dopant in a periodic cell with the undoped lattice, so the dopants form an ordered array, all of them substitutional, with no pairs, clusters or compensating defects. It doesn't show whether so much can be dissolved, or how much of it would be active in a real sample. In particular, one neutral dopant can't form a negative DX centre by taking another's electron.", "formula": "Cd16Te15Sb", "nearest_dopants_apart_ang": 11.3, "vectors_ang": [[-6.517, 6.517, 6.517], [6.517, -6.517, 6.517], [6.517, 6.517, -6.517]]}, "structure": {"method": "r²SCAN in VASP 6.6.1 (our patched build), on a k-mesh of 3×3×3, through Γ, with our own optimiser. PBEsol first relaxed 6 starts with no symmetry in a cell of 64 atoms: the dopant on its site, with its neighbours moved out or in, with a bond broken in either of two ways, and shaken. r²SCAN then relaxed the lowest few there, each with the symmetry that it nearly had, and the best once more with no symmetry and a bond stretched. The lowest, and up to three others that might be lower at this concentration, were then relaxed in this cell. A form with less symmetry is taken only if it's lower by about 0.03 eV. In r²SCAN, a dopant whose valence differs from the replaced atom's began with a moment, and unless one is given lost it, or was lower without it. A hybrid's own relaxation, which wasn't run, might trap a carrier that this leaves free.", "site": "Te site, beside 4 Cd", "point_group": "-43m", "keeps_the_site's_symmetry": true, "dopant's_move_ang": 0.0, "bonds_ang": ["Cd 2.748", "Cd 2.748", "Cd 2.748", "Cd 2.748"], "the_replaced_atom's_bonds_ang": ["Cd 2.822", "Cd 2.822", "Cd 2.822", "Cd 2.822"], "atoms_near_the_dopant_ang": ["Sb 0.000 0.000 0.000", "Cd -1.586 1.586 1.586", "Cd -1.586 -1.586 -1.586", "Cd 1.586 -1.586 1.586", "Cd 1.586 1.586 -1.586"]}, "lattice_strain": {"method": "r²SCAN in VASP 6.6.1 (our patched build): the doped cell's stress, less the undoped cell's and corrected for the plane waves' cutoff and the forces left on its atoms, over the host's stiffness. This is the strain that would free the cell, to first order, averaged over the dopant's orientations. It includes the free carriers' own effect. The bands below are at the undoped lattice, and the gap's further change is the undoped host's under this strain, in r²SCAN.", "known_error": "Against measured lattices, for 17 dopants in Si, Ge, diamond, GaAs, GaSb and two oxides, the median error in the strain over the dopants' density was 0.25 Å³, or 9%, with every sign right, which passed our check. In those oxides, Nb's in SrTiO₃ was 1% too large, and Sn's in In₂O₃ 37% too small. It has no layered host.", "mean_linear_strain_percent": -0.068, "linear_strain_over_the_dopants'_density_ang3": -0.75, "gap's_further_change_eV": 0.007}, "bands": {"method": "Each method is a self-consistent run in VASP 6.6.1 (our patched build) on the structure above, with a Gaussian smearing of 0.08 eV and no spin–orbit coupling. Our own script unfolds its orbitals by projecting them on the host's Bloch states. A doped cell's band edge is where most of the weight of the host's edge state has gone, so the dopant's own states may lie in the gap beyond it. Where the dopant splits degenerate states, an edge or valley is the mean of those that fold onto one k-point of the cell. Changes are from the same cell with no dopant, and an edge's own shift is against the mean potential at the cores of the host's atoms beyond the dopant's neighbours. A share on an atom is that of the weight within all the atoms' spheres. Carriers count as free where over half of their orbital (or 35%, if that gives a whole number of them) lies on the host's few states nearest the edge, or nearly all on its nearest dozen, and the edge itself holds some. Two filled orbitals that share one such state evenly count as one. The plane waves reach 330 eV, with the PAW files Cd_GW, Sb_GW and Te_GW. The undoped host's Fermi surface for that many carriers comes from fine k-meshes of its primitive cell, in the same method, at 0 K, and gives the rigid bands' values. The unfolded band's shift and slope at 4 pairs of k-points then give the values with the dopant, and those with the same carriers in a uniform background in its place. Those points lie away from the array's Bragg planes, on HSE06's surface for the nearest of 0.5, 1, 2 or 3 carriers in the cell. An ordered array also slows an orbital just by mixing in the host's states that it folds nearby, as a random alloy wouldn't. So the slope is divided by that which the same mixture of up to 14 of the nearest would have in the rigid bands. The Fermi level and the edges keep the array's repulsion between those states, except among nearly level ones, whose mean is taken. The optical mass is ne²/ε₀ωp², with ωp unscreened, so a measured plasma edge lies lower by about √ε∞. It has no enhancement by phonons. None of these functionals has the carriers' dynamical screening, which narrows a real doped crystal's gap, and only the hybrid has part of their exchange. The absorption edge is the lowest vertical transition that the carriers don't block, whether or not it's allowed, with no excitons or band tails. The band that holds no carriers is taken to shift as its edge does. The array folds host states near the valence edge onto each other, and the dopant's self-consistent potential mixes them. The scattering potential is the root-mean-square matrix element between those that first become nearly level, about 0.19 eV from the edge and 0.68 Å⁻¹ apart, times the cell's volume. Where a second band is nearly level at the same wavevector, the mean includes the element with it too, which may be zero by symmetry. In the Born approximation the rate of scattering between them goes as its square. It isn't a mobility, and says nothing of scattering between other states. It's left out where the dopant mixes them strongly with further levels. Levels are from the doped cell's valence edge, and their ranges are over the k-points that were run. The dopant's own are the states with over a quarter of their weight on it, within the energies that were looked at.", "known_error": "The masses missed our check against measured plasma energies: for 10 pairs of host and dopant, HSE06's median error was 32%, and the meta-GGAs' 19 to 34%. In HSE06, Mo in In₂O₃ got no mass, and counts as a miss. P in Ge was within 1%, Sn in In₂O₃ about 10% too light, C in GaAs 45% too heavy, and Nb in SrTiO₃ 65% too light. Two labs' masses for Al in ZnO themselves differ by a factor of 1.8. The rise of the absorption edge, or of the Fermi level over the valence edge, missed our check: for 10 donors in oxides and GaN, HSE06's was always above the measured one, by a median of 0.24 eV, or 82%, and the meta-GGAs' by 0.23 to 0.29 eV. It had the right order in 39 of the 41 pairs of one lab's samples that differ by over 0.05 eV. The gap's narrowing by carriers missed our check: for Si in β-Ga₂O₃ and Zn in GaAs, HSE06 gave only about 12% of that inferred from measurements, and the meta-GGAs about 5%. In our tests on F in ZnO and Al in Si, a cutoff of 620 eV with finer grids moved the meta-GGAs' change of gap, Fermi level and mass by at most 1%. For Al in 54 atoms of Si, a finer k-mesh moved HSE06's by 3%, 1% and under 1%. The array's shape matters. For 147 dopants in two shapes of cell, scaled to one concentration, r²SCAN's change of gap differed by a median of 0.012 eV (28% of it), and for one in ten by over 0.04 eV, or more than its own size. Between two shapes of cell, for 120 donors and acceptors in r²SCAN, the dopant's effect on the Fermi level differed by a median of 0.006 eV (2% of its depth), and for one in ten by over 0.04 eV (9%). Its effect on the mass differed by under 4% of the mass for nine in ten. ", "HSE06, a screened hybrid": {"k_mesh": "2×2×2, shifted off Γ", "spin": "It was run without spin.", "outcome": "Each dopant gives 1 free hole to the host's valence band, or 9.0×10²⁰ cm⁻³.", "undoped_gap_eV": 1.541, "gap_change_eV": -0.14, "conduction_edge": {"shift_eV": 0.097, "weight_kept_percent": 99, "on_the_dopant_percent": 3.3}, "valence_edge": {"shift_eV": 0.237, "weight_kept_percent": 85, "on_the_dopant_percent": 18.0, "split_between": [{"shift_eV": -0.461, "weight_percent": 14}, {"shift_eV": 0.237, "weight_percent": 84}]}, "free_holes": {"with_the_dopant": {"fermi_level_below_the_valence_edge_eV": 0.159, "fermi_level_below_the_conduction_edge_eV": 1.56, "optical_mass_in_electron_masses": 0.584, "unscreened_plasma_energy_eV": 1.46}, "undoped_in_a_uniform_background": {"gap_change_eV": 0.003, "fermi_level_below_the_valence_edge_eV": 0.209, "absorption_edge's_rise_eV": 0.382, "optical_mass_in_electron_masses": 0.61, "unscreened_plasma_energy_eV": 1.43}, "undoped_with_rigid_bands": {"fermi_level_below_the_valence_edge_eV": 0.206, "absorption_edge's_rise_eV": 0.376, "optical_mass_in_electron_masses": 0.609, "unscreened_plasma_energy_eV": 1.43, "states_at_the_fermi_level_per_eV_cm3": 6.9e+21}}, "band_at_the_fermi_surface": {"slope_over_the_undoped_band's": 1.04, "at_each_pair_of_k_points": [1.04, 1.05, 1.05, 1.04], "with_only_the_seven_nearest_put_down_to_the_array": 1.01, "with_the_array's_own_slowing": 0.87, "weight_kept_percent": 64, "on_the_dopant_percent": 22.0, "mostly_in_its_shell": "p", "on_the_replaced_atom_when_undoped_percent": 5.3}, "scattering_potential_for_holes_eV_ang3": 180.0, "dopant's_own_levels": [{"shell": "p", "range_at_its_few_k_points_eV": [-0.6, -0.6], "on_the_dopant_percent": 35}, {"shell": "p", "range_at_its_few_k_points_eV": [-0.33, -0.26], "on_the_dopant_percent": 26}], "energies_looked_at_eV": [-1.1, 4.9], "notes": ["The mass with the dopant is rough, and may change much with the cell, since the band keeps only 64% of its weight at the sampled k-points.", "Its k-mesh is too coarse to give a wide band's mean level or filling, and may part one such band into several entries."]}, "r²SCAN, a meta-GGA": {"k_mesh": "6×6×6, shifted off Γ", "spin": "It was started with a moment, and lost it.", "outcome": "Each dopant gives 1 free hole to the host's valence band, or 9.0×10²⁰ cm⁻³.", "undoped_gap_eV": 1.208, "gap_change_eV": -0.11, "conduction_edge": {"shift_eV": 0.111, "weight_kept_percent": 99, "on_the_dopant_percent": 3.1}, "valence_edge": {"shift_eV": 0.22, "weight_kept_percent": 84, "on_the_dopant_percent": 17.0, "split_between": [{"shift_eV": -0.43, "weight_percent": 15}, {"shift_eV": 0.22, "weight_percent": 84}]}, "free_holes": {"with_the_dopant": {"fermi_level_below_the_valence_edge_eV": 0.152, "fermi_level_below_the_conduction_edge_eV": 1.25, "optical_mass_in_electron_masses": 0.61, "unscreened_plasma_energy_eV": 1.43}, "undoped_in_a_uniform_background": {"gap_change_eV": 0.028, "fermi_level_below_the_valence_edge_eV": 0.196, "absorption_edge's_rise_eV": 0.39, "optical_mass_in_electron_masses": 0.636, "unscreened_plasma_energy_eV": 1.4}, "undoped_with_rigid_bands": {"fermi_level_below_the_valence_edge_eV": 0.198, "absorption_edge's_rise_eV": 0.364, "optical_mass_in_electron_masses": 0.63, "unscreened_plasma_energy_eV": 1.41, "states_at_the_fermi_level_per_eV_cm3": 7.1e+21}, "rigid_bands'_change_with_spin_orbit_coupling": {"fermi_level's_depth_eV": 0.146, "optical_mass_percent": 16}}, "band_at_the_fermi_surface": {"slope_over_the_undoped_band's": 1.03, "at_each_pair_of_k_points": [1.03, 1.04, 1.04, 1.03], "with_only_the_seven_nearest_put_down_to_the_array": 1.0, "with_the_array's_own_slowing": 0.86, "weight_kept_percent": 64, "on_the_dopant_percent": 22.0, "mostly_in_its_shell": "p", "on_the_replaced_atom_when_undoped_percent": 5.2}, "scattering_potential_for_holes_eV_ang3": 170.0, "dopant's_own_levels": [{"shell": "p", "lies": "in the valence band", "mean_eV": -0.47, "range_eV": [-0.72, -0.24], "filled_percent": 100, "on_the_dopant_percent": 31}], "energies_looked_at_eV": [-1.3, 4.6], "notes": ["The mass with the dopant is rough, and may change much with the cell, since the band keeps only 64% of its weight at the sampled k-points."]}, "TASK, a meta-GGA made for band gaps": {"k_mesh": "6×6×6, shifted off Γ", "spin": "It was started with a moment, and lost it.", "outcome": "Each dopant gives 1 free hole to the host's valence band, or 9.0×10²⁰ cm⁻³.", "undoped_gap_eV": 1.981, "gap_change_eV": -0.142, "conduction_edge": {"shift_eV": 0.107, "weight_kept_percent": 99, "on_the_dopant_percent": 2.9}, "valence_edge": {"shift_eV": 0.249, "weight_kept_percent": 82, "on_the_dopant_percent": 19.0, "split_between": [{"shift_eV": -0.428, "weight_percent": 17}, {"shift_eV": 0.249, "weight_percent": 82}]}, "free_holes": {"with_the_dopant": {"fermi_level_below_the_valence_edge_eV": 0.145, "fermi_level_below_the_conduction_edge_eV": 1.984, "optical_mass_in_electron_masses": 0.618, "unscreened_plasma_energy_eV": 1.42}, "undoped_in_a_uniform_background": {"gap_change_eV": 0.033, "fermi_level_below_the_valence_edge_eV": 0.198, "absorption_edge's_rise_eV": 0.384, "optical_mass_in_electron_masses": 0.64, "unscreened_plasma_energy_eV": 1.4}, "undoped_with_rigid_bands": {"fermi_level_below_the_valence_edge_eV": 0.199, "absorption_edge's_rise_eV": 0.353, "optical_mass_in_electron_masses": 0.634, "unscreened_plasma_energy_eV": 1.4, "states_at_the_fermi_level_per_eV_cm3": 7.1e+21}}, "band_at_the_fermi_surface": {"slope_over_the_undoped_band's": 1.02, "at_each_pair_of_k_points": [1.02, 1.03, 1.03, 1.02], "with_only_the_seven_nearest_put_down_to_the_array": 0.98, "with_the_array's_own_slowing": 0.84, "weight_kept_percent": 61, "on_the_dopant_percent": 23.0, "mostly_in_its_shell": "p", "on_the_replaced_atom_when_undoped_percent": 5.2}, "scattering_potential_for_holes_eV_ang3": 190.0, "dopant's_own_levels": [{"shell": "p", "lies": "in the valence band", "mean_eV": -0.43, "range_eV": [-0.6], "filled_percent": 98, "on_the_dopant_percent": 32}], "energies_looked_at_eV": [-1.3, 5.3], "notes": ["The mass with the dopant is rough, and may change much with the cell, since the band keeps only 61% of its weight at the sampled k-points."]}, "LAK, a meta-GGA made for gaps and bonding": {"k_mesh": "6×6×6, shifted off Γ", "spin": "It was started with a moment, and lost it.", "outcome": "Each dopant gives 1 free hole to the host's valence band, or 9.0×10²⁰ cm⁻³.", "undoped_gap_eV": 1.411, "gap_change_eV": -0.13, "conduction_edge": {"shift_eV": 0.108, "weight_kept_percent": 99, "on_the_dopant_percent": 3.2}, "valence_edge": {"shift_eV": 0.238, "weight_kept_percent": 82, "on_the_dopant_percent": 19.0, "split_between": [{"shift_eV": -0.415, "weight_percent": 17}, {"shift_eV": 0.238, "weight_percent": 82}]}, "free_holes": {"with_the_dopant": {"fermi_level_below_the_valence_edge_eV": 0.147, "fermi_level_below_the_conduction_edge_eV": 1.428, "optical_mass_in_electron_masses": 0.62, "unscreened_plasma_energy_eV": 1.42}, "undoped_in_a_uniform_background": {"gap_change_eV": 0.014, "fermi_level_below_the_valence_edge_eV": 0.195, "absorption_edge's_rise_eV": 0.373, "optical_mass_in_electron_masses": 0.642, "unscreened_plasma_energy_eV": 1.39}, "undoped_with_rigid_bands": {"fermi_level_below_the_valence_edge_eV": 0.197, "absorption_edge's_rise_eV": 0.36, "optical_mass_in_electron_masses": 0.636, "unscreened_plasma_energy_eV": 1.4, "states_at_the_fermi_level_per_eV_cm3": 7.2e+21}}, "band_at_the_fermi_surface": {"slope_over_the_undoped_band's": 1.03, "at_each_pair_of_k_points": [1.02, 1.03, 1.03, 1.02], "with_only_the_seven_nearest_put_down_to_the_array": 0.99, "with_the_array's_own_slowing": 0.84, "weight_kept_percent": 61, "on_the_dopant_percent": 23.0, "mostly_in_its_shell": "p", "on_the_replaced_atom_when_undoped_percent": 5.2}, "scattering_potential_for_holes_eV_ang3": 180.0, "dopant's_own_levels": [{"shell": "p", "lies": "in the valence band", "mean_eV": -0.42, "range_eV": [-0.59], "filled_percent": 98, "on_the_dopant_percent": 32}], "energies_looked_at_eV": [-1.3, 4.8], "notes": ["The mass with the dopant is rough, and may change much with the cell, since the band keeps only 61% of its weight at the sampled k-points."]}}, "run_times": ["PBEsol relaxation of a doped cell in VASP, 6 runs (64 atoms): 357 to 1,212 s each on 8 vCPUs (AMD EPYC, Intel Xeon).", "r²SCAN relaxation of a doped cell in VASP, 2 runs (64 atoms): 822 to 8,406 s each on 32 vCPUs (AMD EPYC, Intel Xeon).", "r²SCAN relaxation of a doped cell in VASP (32 atoms): 455 s on 8 vCPUs (AMD EPYC).", "r²SCAN bands of the doped cell in VASP (32 atoms): 800 s on 16 vCPUs (AMD EPYC).", "r²SCAN relaxation of a doped cell in VASP (32 atoms): 274 s on 16 vCPUs (AMD EPYC).", "r²SCAN stress of the doped cell in VASP (32 atoms): 1,447 s on 32 vCPUs (Intel Xeon).", "r²SCAN stress of the undoped cell in VASP (32 atoms): 718 s on 16 vCPUs (AMD EPYC).", "r²SCAN bands of the doped cell in VASP (32 atoms): 668 s on 32 vCPUs (AMD EPYC).", "r²SCAN bands of the undoped cell in VASP (32 atoms): 352 s on 16 vCPUs (AMD EPYC).", "r²SCAN bands of the undoped cell with carriers in a uniform background in VASP (32 atoms): 607 s on 16 vCPUs (AMD EPYC).", "TASK bands of the doped cell in VASP (32 atoms): 777 s on 32 vCPUs (Intel Xeon).", "TASK bands of the undoped cell in VASP (32 atoms): 606 s on 16 vCPUs (AMD EPYC).", "TASK bands of the undoped cell with carriers in a uniform background in VASP (32 atoms): 573 s on 16 vCPUs (AMD EPYC).", "LAK bands of the doped cell in VASP (32 atoms): 718 s on 32 vCPUs (Intel Xeon).", "LAK bands of the undoped cell in VASP (32 atoms): 468 s on 16 vCPUs (AMD EPYC).", "LAK bands of the undoped cell with carriers in a uniform background in VASP (32 atoms): 771 s on 16 vCPUs (AMD EPYC).", "HSE06 bands of the doped cell in VASP (32 atoms): 2,008 s on 32 vCPUs (AMD EPYC).", "HSE06 bands of the undoped cell in VASP (32 atoms): 1,629 s on 32 vCPUs (AMD EPYC).", "HSE06 bands of the undoped cell with carriers in a uniform background in VASP (32 atoms): 2,031 s on 32 vCPUs (AMD EPYC)."]}